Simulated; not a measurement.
{"formula": "Sc4SeS5", "space_group": "C2/m", "property": "point defect", "of": {"defect": "Se on S's site", "site": ["S", "4i", 0.3379, 0, 0.674]}, "method": {"name": "HSE06 supercell at one k-point, with the atoms held where r²SCAN left them after a search in PBEsol, and corrected for its size", "program": "VASP 6.6.1, with our DFT code for the band gap and the permittivities, and pydefect 0.10.1 for the correction"}, "notes": ["Charges from +2 to −2 were calculated, in a supercell of 50 atoms whose images lie 9.8 Å apart. There, at one mean-value k-point, away from Γ, VASP relaxed 18 defect structures with PBEsol, and then, with r²SCAN, the best at each charge that the defect held. A relaxation stops, often at its first step in the second functional, once it is predicted to gain under 4 meV more in the first or 8 meV in the second, and that gain is counted. One that runs out of steps may have up to 50 meV left. The size correction (after Kumagai and Oba) uses a static permittivity of 14 to 21 by axis, from our DFT code's perturbation theory with r²SCAN. That functional gives this crystal a direct gap of only 0.44 eV, so the permittivity is a rough one, from a coarse k-mesh that avoids the points of high symmetry. Of three sites it is on the one that is lowest at a charge of 0, by 0.04 and 0.05 eV in PBEsol. Its other charges were started only there, and on another site its levels may differ.", "An electron that might trap itself beside it wasn't sought. Only the nearest neighbours are listed, so longer bonds may be left out."], "caution": "Some of these results are doubtful; see the notes after them.", "structure": {"cell": {"a": 16.132, "b": 3.732, "c": 7.65, "beta": 105.49}, "sites": [["Sc", "4i", 0.1809, 0, 0.1175], ["Sc", "4i", 0.495, 0, 0.7297], ["Se", "2a", 0, 0, 0], ["S", "2c", 0, 0, 0.5], ["S", "4i", 0.3386, 0, 0.1343], ["S", "4i", 0.3379, 0, 0.674]], "relaxed_in": "r²SCAN", "starting_structure": "a calculated one from the Alexandria database"}, "values": {"host_band_gap_eV": 0.99, "stable_charges": null, "transition_levels": [{"charges": "+2/0", "above_valence_band_eV": null, "below_conduction_band_eV": null}]}, "ground_state": {"method": "r²SCAN", "program": "our DFT code", "energy_above_hull_meV_per_atom": 95, "magnetic_order": "none"}, "notes_on_the_results": {"notes": ["VASP then ran HSE06 on four of the defect's structures and on the perfect cell, with the atoms held. Those are the states that were stable in r²SCAN or might become so, and the hybrid hasn't tested any other charge. The valence-band top is the perfect cell's highest level, moved by r²SCAN's step from its k-point to the true top, and the gap of 1.0 eV is HSE06's by our DFT code.", "The study in r²SCAN has these doubts. At a charge of +1 no opposite charge draws the hole, and the perfect crystal may trap one about as deeply, as it did in about half of our other such cases. So that charge's energy and levels aren't settled. Whether a charge more positive than 0 is stable isn't known, since that turns on an energy that this method can't give. The hybrid ran only on its structures, so a level beside a charge of +1 isn't settled here either.", "As the Fermi level rises through the gap, the defect's charge seems to go from +2 to 0. (+2/0) isn't settled, and came out 0.25 eV above the valence-band top and 0.74 eV below the conduction-band bottom. It takes more than one electron at once (negative U), and there the charge +1 lies 0.16 eV higher. No negative state was found to be stable in the gap.", "Counting from the valence-band top, the study from r²SCAN's energies, in the same gap, has (+2/+1) at 0.07 eV; (+1/0) at 0.18 eV. That study's energy at a charge of +1 isn't plain r²SCAN's, whose self-interaction tends to spread a carrier. The trapped hole's energy is taken from its orbital, as calculated in the same structure without that carrier. Not all of that study's levels are settled.", "At a charge of 0, it has 3 Sc at 2.59 to 2.65 Å, where S had 3 Sc at 2.46 to 2.53 Å. At a charge of +2, it has 1 S at 2.33 Å and 2 Sc at 2.63 Å, where S had 3 Sc at 2.46 to 2.53 Å (of which 1 Sc is now 2.90 Å away), and lies 0.6 Å off the site.", "That near the valence-band top, and at so high a charge, (+2/0) may not lie in the gap at all, given the error of the correction for the cell's size.", "The remaining notes are on the crystal's structure and ground state.", "In r²SCAN, a gap as narrow as this crystal's is often half the real one, or less."], "on_the_method": {"known_error": "This sort of defect wasn't checked systematically, but donors' levels deeper than 0.1 eV were 0.3 eV from measured ones on average, and anion vacancies' 0.5 eV."}}, "run_times": {"this_property": ["Our DFT code, r²SCAN single point (10 atoms, 36 k-points): 7 s on 4 vCPUs (AMD EPYC).", "Our DFT code, HSE06 single point with band energies (10 atoms, 80 k-points, bands at 2 k-points): 2.3 min on 16 vCPUs (AMD EPYC).", "Our DFT code, r²SCAN single point with band energies (10 atoms, 96 k-points, bands at 4 k-points): 12 s on 4 vCPUs (AMD EPYC).", "Our DFT code, r²SCAN DFPT permittivity and Born charges with their ground state (10 atoms, 36 k-points): 82 s on 16 vCPUs (AMD EPYC).", "Our DFT code, r²SCAN DFPT Γ-point phonons with their ground state (10 atoms, 36 k-points): 5.0 min on 16 vCPUs (AMD EPYC).", "pydefect, finite-size charge corrections, 25 runs: 2 to 4 s each on 4 vCPUs, summing to 67 s.", "Its runs, timed or not, include those on the perfect crystal, and the semilocal search for the defect's structures."]}}